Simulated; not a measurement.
{"subject": "Diffusion of Mo in place of Cu, with one Cu vacancy, along the Σ5 (310)[001] symmetric tilt boundary of CuAl2 (θ phase)", "series": ["Vacancies, alone or with a guest, diffusing along the Σ5 (310)[001] symmetric tilt boundary of CuAl2 (θ phase), in which the moving element changes", "Diffusion of Mo in place of Cu, with one Cu vacancy, along grain boundaries of CuAl2 (θ phase), in which the boundary changes"], "method": "Plane-wave PAW r²SCAN, at a cutoff of 450 eV, with no spin–orbit coupling, zero-point energy, tunnelling or entropy. The periodic cell has 168 sites and one defect, 9.6 Å from its images. Its size is fixed, as are the atoms at its second boundary, 13.4 Å away. The perfect crystal's cell has 96 sites, and meshes that are about as dense. A learned potential proposed the defect's forms and the hops between them, some of several atoms at once, within about 4.5 Å of the boundary. An optimiser of ours then relaxed on r²SCAN's forces the forms that might be lowest, and the forms and saddles of the lowest routes, aiming at 0.03 eV/Å, on 4 k-points and with a Gaussian smearing of 0.25 eV. It passed by those of the host's hops that the potential, corrected by the case's DFT results, put about 0.3 eV or more under their route's top. For some lesser hop it found only a path that stays under the route's top, and no saddle. Hops in which atoms pass from site to site in a ring round the cell, or that take an antisite about half its width from the rest of the defect, were left out. Each relaxed hop was traced from end to end, in steps that move no atom by more than about 1 Å, so a short one may have no points but its ends and its top. No frequencies were calculated. Each energy is a single point on 23 k-points, with a search for lower electronic states, extrapolated from a smearing of 0.15 eV. There the program solves a few k-points and interpolates to the rest, and the search's trials take a coarser mesh. The other methods are such single points on r²SCAN's deciding structures, on 23 k-points, scaled to their own volume of CuAl2: PBEsol (360 eV, lengths × 1.0011) and RPBE (360 eV, lengths × 1.0199). Lengths, charges and moments are r²SCAN's. A route is a chain of hops that carries Mo on without end, at least partly along the named direction, and its migration barrier is its highest point over that defect's lowest form. A guest and its vacancy or extra atom travel together, within about half the cell's width, so routes on which they part are left out. Of the host's atoms only Cu was sent from site to site, so forms and routes with antisites weren't sought, though any that turned up count. They could raise or lower the barrier. Each migration barrier counts from the lowest state in its own cell, so where the boundary binds the mover it can have a higher one than the crystal and still carry more.", "known_errors": "In random cases without a gap, a second search, twice as hard and on another potential, changed the easiest direction's value by 0.03 eV on average (2% of the mean value), and by over 0.1 eV in 4 of 32, and the other direction's by 0.02 eV on average (1% of the mean value), and by over 0.1 eV in 3 of 32. In tests, mostly of metals' grain boundaries, a new search in a cell of about twice the area changed the easiest direction's value by 0.15 eV on average (8% of the mean value), and by over 0.1 eV in 7 of 12, and the other direction's by 0.13 eV on average (6% of the mean value), and by over 0.1 eV in 3 of 11. One ordered boundary or interface at 0 K isn't a real one, which is more disordered and has many routes. ", "lab_check": "Too few measurements could be compared to pass or fail our migration barriers in conducting compounds. The mean error of r²SCAN was 1.56 eV for 3 loosely measured activation energies of guests in films of TiN (205% of their size, with all of ours too high). Such measurements disagree widely, and a film may have open gaps between its grains.", "clean_boundary": {"method": "r²SCAN", "crystal": "θ phase", "sigma": 5, "disorientation_deg": 36.87, "energy_J_m2": 0.273, "excess_volume_A": 0.07, "work_of_separation_J_m2": 2.49, "roomiest_hole_radius_A": 1.96, "roomiest_hole_radius_in_the_bulk_A": 1.85, "repeat_in_coincidence_cells": 1, "found_by": "A search of 829 trials on interatomic potentials, ranked by the learned PET-MAD, varied the grains' slide, the boundary's number of atoms and its repeat, at the crystal's composition. r²SCAN relaxed the lowest candidates, and this is the lowest of those that ended soundly, or the simplest that ties with it."}, "doubts": ["At the boundary a lone Cu vacancy's lowest route passes through antisites in r²SCAN. Those weren't sought systematically beside the guest, so the guest's barrier may be too high, and its values don't compare with that vacancy's.", "Some of these results are doubtful; see the notes after them."], "in_the_perfect_crystal": [{"defect": "Mo in place of Cu, with one Cu vacancy", "searched": {"PET-MAD": {"starts": 111, "forms": 50, "paths": 386}, "r²SCAN": {"forms": 16, "paths": 7, "further_tops_looked_at": 30}}, "forms": [{"form": "A", "Mo": {"neighbours_A": {"Al": [2.52, 2.65, 2.65, 2.79, 2.79, 2.88, 2.88, 2.89, 2.89, 3.23], "Cu": [2.95, 2.95]}, "next_atom_beyond_those_A": 3.47, "Voronoi_volume_A3": 15.9, "from_the_nearest_Cu_site_A": 2.98, "moment_muB": 0.0}, "antisites": ["Al on Cu, 2.6 Å from the empty site"], "atoms_between_sites": ["Al", "Al", "Mo"], "element_of_the_empty_site": "Al", "emptiest_Cu_site_before_it_was_emptied": {"neighbours_A": {"Cu": [2.4, 2.4], "Al": [2.56, 2.56, 2.56, 2.56, 2.56, 2.56, 2.56, 2.56]}, "next_atom_beyond_those_A": 4.24, "Voronoi_volume_A3": 12.1}, "nearest_atom_to_that_site_now_A": 0.69, "Mo_to_that_A": 2.99, "host_atoms_well_off_their_sites": 2, "over_the_lowest_form_eV": {"r²SCAN": 0.0}}, {"form": "B", "Mo": {"neighbours_A": {"Cu": [2.48, 2.48], "Al": [2.59, 2.59, 2.6, 2.6, 2.61, 2.61, 2.63, 2.63]}, "next_atom_beyond_those_A": 4.22, "Voronoi_volume_A3": 12.9, "from_the_nearest_Cu_site_A": 0.09, "Bader_charge_e": -2.93, "moment_muB": 0.0}, "emptiest_Cu_site_before_it_was_emptied": {"neighbours_A": {"Cu": [2.4, 2.4], "Al": [2.56, 2.56, 2.56, 2.56, 2.56, 2.56, 2.56, 2.56]}, "next_atom_beyond_those_A": 4.24, "Voronoi_volume_A3": 12.1}, "nearest_atom_to_that_site_now_A": 2.34, "Mo_to_that_A": 4.16, "over_the_lowest_form_eV": {"r²SCAN": 0.44}}], "main_hops": [{"hop": 1, "between_forms": ["one that isn't listed", "one that isn't listed"], "atoms_that_move_A": [["Al", 2.25]], "Al_at_the_top": {"neighbours_A": {"Cu": [2.35, 2.81], "Al": [2.58, 2.58, 2.75, 3.06], "Mo": [2.7]}, "next_atom_beyond_those_A": 3.22, "Voronoi_volume_A3": 17.5, "moment_muB": 0.0}, "top_over_the_lowest_form_eV": {"r²SCAN": 0.97}}, {"hop": 2, "between_forms": ["one that isn't listed", "one that isn't listed"], "atoms_that_move_A": [["Al", 2.52], ["Al", 2.42]], "Al_at_the_top": {"neighbours_A": {"Cu": [2.37, 2.44], "Mo": [2.62], "Al": [2.64, 2.64, 2.64, 2.76, 2.76, 2.77, 2.92]}, "next_atom_beyond_those_A": 3.92, "Voronoi_volume_A3": 14.7, "moment_muB": 0.0}, "top_over_the_lowest_form_eV": {"r²SCAN": 1.0}}, {"hop": 3, "between_forms": ["A", "B"], "atoms_that_move_A": [["Mo", 2.94], ["Al", 2.04], ["Al", 2.03]], "Mo_at_the_top": {"neighbours_A": {"Al": [2.55, 2.58, 2.69, 2.75, 2.76, 2.99, 3.12], "Cu": [2.57, 2.82]}, "next_atom_beyond_those_A": 3.3, "Voronoi_volume_A3": 16.9, "moment_muB": 0.0}, "top_over_its_two_ends_eV": {"r²SCAN": [1.05, 0.61]}, "top_over_the_lowest_form_eV": {"r²SCAN": 1.05}}], "lowest_route_in_any_direction": {"hops_in_a_repeat": 12, "repeat_A": 4.8, "highest_hop": 3, "migration_barrier_eV": {"r²SCAN": 1.05, "PBEsol": 0.92, "RPBE": 0.85}}}], "at_the_boundary": [{"defect": "Mo in place of Cu, with one Cu vacancy", "searched": {"PET-MAD": {"starts": 496, "forms": 374, "paths": 596}, "r²SCAN": {"forms": 43, "paths": 26, "further_tops_looked_at": 18}}, "forms": [{"form": "A", "Mo": {"height_A": 4.14, "neighbours_A": {"Al": [2.54, 2.56, 2.82, 2.82, 2.82, 2.83, 2.84, 2.85, 2.89, 2.96], "Cu": [2.83, 2.85]}, "next_atom_beyond_those_A": 3.68, "Voronoi_volume_A3": 15.4, "from_the_nearest_Cu_site_A": 2.73, "moment_muB": 0.0}, "antisites": ["Mo on Al, 2.5 Å from the empty site"], "atoms_between_sites": ["Al"], "element_of_the_empty_site": "Cu", "emptiest_Cu_site_before_it_was_emptied": {"height_A": 1.99, "neighbours_A": {"Cu": [2.35, 2.45], "Al": [2.38, 2.52, 2.53, 2.54, 2.54, 2.56, 2.67, 2.83]}, "next_atom_beyond_those_A": 3.97, "Voronoi_volume_A3": 12.3}, "nearest_atom_to_that_site_now_A": 1.24, "Mo_to_that_A": 2.81, "host_atoms_well_off_their_sites": 1, "over_the_lowest_form_eV": {"r²SCAN": 0.0}}, {"form": "B", "Mo": {"height_A": 0.0, "neighbours_A": {"Al": [2.56, 2.56, 2.58, 2.6, 2.68, 2.69, 2.77, 2.78, 3.2, 3.2], "Cu": [2.87]}, "next_atom_beyond_those_A": 3.79, "Voronoi_volume_A3": 15.3, "from_the_nearest_Cu_site_A": 0.59, "Bader_charge_e": -2.65, "moment_muB": 0.0}, "emptiest_Cu_site_before_it_was_emptied": {"height_A": 0.0, "neighbours_A": {"Cu": [2.39, 2.41], "Al": [2.53, 2.53, 2.54, 2.57, 2.57, 2.6, 2.6, 2.63]}, "next_atom_beyond_those_A": 4.19, "Voronoi_volume_A3": 12.3}, "nearest_atom_to_that_site_now_A": 1.82, "Mo_to_that_A": 1.82, "over_the_lowest_form_eV": {"r²SCAN": 1.06}}, {"form": "C", "Mo": {"height_A": 1.26, "neighbours_A": {"Al": [2.52, 2.53, 2.63, 2.68, 2.71, 2.78, 2.8, 2.88, 2.96], "Cu": [2.75, 2.77, 3.14, 3.15]}, "next_atom_beyond_those_A": 3.69, "Voronoi_volume_A3": 14.6, "from_the_nearest_Cu_site_A": 2.65, "moment_muB": 0.0}, "emptiest_Cu_site_before_it_was_emptied": {"height_A": 1.99, "neighbours_A": {"Cu": [2.35, 2.45], "Al": [2.38, 2.52, 2.53, 2.54, 2.54, 2.56, 2.67, 2.83]}, "next_atom_beyond_those_A": 3.97, "Voronoi_volume_A3": 12.3}, "nearest_atom_to_that_site_now_A": 2.2, "Mo_to_that_A": 4.13, "host_atoms_well_off_their_sites": 1, "over_the_lowest_form_eV": {"r²SCAN": 1.17}}, {"form": "D", "Mo": {"height_A": 0.22, "neighbours_A": {"Al": [2.5, 2.6, 2.63, 2.79, 2.81, 2.84, 2.91, 3.04], "Cu": [2.52, 2.6, 3.14, 3.17]}, "next_atom_beyond_those_A": 3.57, "Voronoi_volume_A3": 15.3, "from_the_nearest_Cu_site_A": 2.24, "moment_muB": -0.0}, "emptiest_Cu_site_before_it_was_emptied": {"height_A": 1.99, "neighbours_A": {"Cu": [2.35, 2.45], "Al": [2.38, 2.52, 2.53, 2.54, 2.54, 2.56, 2.67, 2.83]}, "next_atom_beyond_those_A": 3.97, "Voronoi_volume_A3": 12.3}, "nearest_atom_to_that_site_now_A": 0.76, "Mo_to_that_A": 3.26, "host_atoms_well_off_their_sites": 2, "over_the_lowest_form_eV": {"r²SCAN": 1.79}}, {"form": "E", "Mo": {"height_A": 0.02, "neighbours_A": {"Al": [2.55, 2.58, 2.61, 2.62, 2.72, 2.75, 2.78, 2.86, 3.11, 3.17, 3.32], "Cu": [2.97, 3.29]}, "next_atom_beyond_those_A": 4.1, "Voronoi_volume_A3": 15.4, "from_the_nearest_Cu_site_A": 0.75, "moment_muB": 0.0}, "emptiest_Cu_site_before_it_was_emptied": {"height_A": 3.79, "neighbours_A": {"Cu": [2.39, 2.41], "Al": [2.52, 2.55, 2.56, 2.56, 2.56, 2.57, 2.57, 2.58]}, "next_atom_beyond_those_A": 3.99, "Voronoi_volume_A3": 12.2}, "nearest_atom_to_that_site_now_A": 2.22, "Mo_to_that_A": 4.6, "host_atoms_well_off_their_sites": 3, "over_the_lowest_form_eV": {"r²SCAN": 2.0}}, {"form": "F", "Mo": {"height_A": 3.51, "neighbours_A": {"Al": [2.5, 2.62, 2.63, 2.64, 2.67, 2.68, 2.74, 2.75], "Cu": [2.6, 2.61]}, "next_atom_beyond_those_A": 3.28, "Voronoi_volume_A3": 14.6, "from_the_nearest_Cu_site_A": 0.32, "moment_muB": 0.0}, "emptiest_Cu_site_before_it_was_emptied": {"height_A": 3.79, "neighbours_A": {"Cu": [2.39, 2.41], "Al": [2.52, 2.55, 2.56, 2.56, 2.56, 2.57, 2.57, 2.58]}, "next_atom_beyond_those_A": 3.99, "Voronoi_volume_A3": 12.2}, "nearest_atom_to_that_site_now_A": 2.26, "Mo_to_that_A": 2.28, "host_atoms_well_off_their_sites": 3, "over_the_lowest_form_eV": {"r²SCAN": 2.19}}, {"form": "G", "Mo": {"height_A": 3.81, "neighbours_A": {"Al": [2.56, 2.58, 2.59, 2.63, 2.65, 2.68, 2.69, 2.72, 2.88], "Cu": [2.66]}, "next_atom_beyond_those_A": 3.63, "Voronoi_volume_A3": 14.6, "from_the_nearest_Cu_site_A": 0.35, "moment_muB": 0.0}, "emptiest_Cu_site_before_it_was_emptied": {"height_A": 0.0, "neighbours_A": {"Cu": [2.39, 2.41], "Al": [2.53, 2.53, 2.54, 2.57, 2.57, 2.6, 2.6, 2.63]}, "next_atom_beyond_those_A": 4.19, "Voronoi_volume_A3": 12.3}, "nearest_atom_to_that_site_now_A": 1.83, "Mo_to_that_A": 4.77, "host_atoms_well_off_their_sites": 4, "over_the_lowest_form_eV": {"r²SCAN": 2.53}}], "main_hops": [{"hop": 1, "between_forms": ["C", "D"], "atoms_that_move_A": [["Al", 1.95], ["Mo", 1.85], ["Al", 1.08]], "Mo_at_the_top": {"height_A": 0.44, "neighbours_A": {"Al": [2.49, 2.64, 2.64, 2.64, 2.74, 2.85, 2.96, 3.03, 3.17], "Cu": [2.53, 2.76, 2.91]}, "next_atom_beyond_those_A": 3.67, "Voronoi_volume_A3": 15.0, "moment_muB": 0.0}, "top_over_its_two_ends_eV": {"r²SCAN": [0.87, 0.25]}, "top_over_the_lowest_form_eV": {"r²SCAN": 2.04}}, {"hop": 2, "between_forms": ["G", "F"], "atoms_that_move_A": [["Mo", 1.94], ["Al", 1.11]], "Mo_at_the_top": {"height_A": 3.51, "neighbours_A": {"Al": [2.56, 2.64, 2.64, 2.66, 2.87, 2.94, 2.97, 3.09, 3.12], "Cu": [2.96]}, "next_atom_beyond_those_A": 3.33, "Voronoi_volume_A3": 16.8, "moment_muB": 0.0}, "top_over_its_two_ends_eV": {"r²SCAN": [0.19, 0.53]}, "top_over_the_lowest_form_eV": {"r²SCAN": 2.72}}, {"hop": 3, "between_forms": ["G", "one that isn't listed"], "atoms_that_move_A": [["Cu", 2.52], ["Al", 1.85], ["Al", 1.13], ["Al", 1.12]], "Cu_at_the_top": {"height_A": 2.35, "neighbours_A": {"Al": [2.42, 2.43, 2.53, 2.58, 2.64, 2.74], "Cu": [2.45], "Mo": [2.92]}, "next_atom_beyond_those_A": 3.17, "Voronoi_volume_A3": 15.2, "moment_muB": 0.0}, "top_over_the_lowest_form_eV": {"r²SCAN": 2.81}}, {"hop": 4, "between_forms": ["E", "B"], "atoms_that_move_A": [["Cu", 2.75], ["Al", 1.89], ["Al", 1.21]], "Cu_at_the_top": {"height_A": 2.44, "neighbours_A": {"Al": [2.39, 2.44, 2.57, 2.6, 2.75], "Cu": [2.44]}, "next_atom_beyond_those_A": 3.08, "Voronoi_volume_A3": 16.4, "moment_muB": 0.0}, "top_over_its_two_ends_eV": {"r²SCAN": [0.87, 1.82]}, "top_over_the_lowest_form_eV": {"r²SCAN": 2.87}}], "lowest_route_along_[001]": {"hops_in_a_repeat": 17, "repeat_A": {"[001]": 4.8, "[1-30]": 0.0}, "highest_hop": 1, "migration_barrier_eV": {"r²SCAN": 2.04, "PBEsol": 1.98, "RPBE": 1.63}}, "lowest_route_along_[1-30]": {"hops_in_a_repeat": 33, "repeat_A": {"[001]": 2.4, "[1-30]": 9.49}, "highest_hop": 4, "migration_barrier_eV": {"r²SCAN": 2.87, "PBEsol": 2.89, "RPBE": 2.36}}}], "result": {"in the perfect crystal": {"migration_barrier_eV": {"r²SCAN": 1.05, "PBEsol": 0.92, "RPBE": 0.85}}, "along [001]": {"migration_barrier_eV": {"r²SCAN": 2.04, "PBEsol": 1.98, "RPBE": 1.63}}, "along [1-30]": {"migration_barrier_eV": {"r²SCAN": 2.87, "PBEsol": 2.89, "RPBE": 2.36}}, "segregation_energy_eV_negative_if_bound": {"r²SCAN": -0.98, "PBEsol": -1.16, "RPBE": -0.98}, "easiest_top_over_the_lowest_state_in_the_perfect_crystal_eV": {"r²SCAN": 1.07, "PBEsol": 0.82, "RPBE": 0.66}, "easiest_direction_less_the_perfect_crystal_eV": {"r²SCAN": 0.99, "PBEsol": 1.06, "RPBE": 0.78}, "agreement": "The methods agree on the sign. In r²SCAN, PBEsol and RPBE the migration barrier is higher along the boundary. They span 0.28 eV, or 26% of the largest.", "with_the_segregation_energy_counted": {"about": "That difference plus the segregation energy is the change in the activation energy of the flux that this defect carries, while it's dilute and in equilibrium with the perfect crystal. A strongly bound one soon fills its sites, and then gains less. Another defect may carry more.", "easiest_direction_less_the_perfect_crystal_eV": {"r²SCAN": 0.02, "PBEsol": -0.1, "RPBE": -0.19}, "agreement": "In PBEsol and RPBE that flux has a lower activation energy along the boundary. In r²SCAN the difference is within 0.05 eV of zero. They span 0.21 eV, or 111% of the largest."}, "log10_rates": {"about": "The common logarithm of (kT/h) exp(−E/kT), per second, with that migration barrier as E. The prefactor is assumed, and entropies and correlation are left out, so it may be off by a few powers of ten. It's for a defect that is already there.", "at_100_C": {"easiest direction": {"r²SCAN": -14.7, "PBEsol": -13.9, "RPBE": -9.1, "spread": 5.6}, "perfect crystal": {"r²SCAN": -1.3, "PBEsol": 0.5, "RPBE": 1.4, "spread": 2.7}}, "at_400_C": {"easiest direction": {"r²SCAN": -2.1, "PBEsol": -1.7, "RPBE": 0.9, "spread": 3.0}, "perfect crystal": {"r²SCAN": 5.3, "PBEsol": 6.3, "RPBE": 6.8, "spread": 1.5}}}}, "structures": {"of": "Mo in place of Cu, with one Cu vacancy, at the boundary, relaxed in r²SCAN", "cell_A": [[9.5995, 0.0, 0.0], [-2.3999, 9.4891, 0.0], [0.0, 0.0, 26.7024]], "boundary_at_z_A": 13.35, "symbols": "Al Al Al Al Al Al Al Al Al Al Al Al Al Al Al Al Cu Cu Cu Cu Cu Cu Cu Cu Cu Cu Cu Cu Al Al Al Al Al Al Al Al Al Al Al Al Al Al Al Al Al Al Al Al Al Al Al Al Al Al Al Al Al Al Al Al Al Al Al Al Al Al Al Al Al Al Al Al Al Al Al Al Al Al Al Al Al Al Al Al Al Al Al Al Al Al Al Al Al Al Al Al Al Al Al Al Al Al Al Al Al Al Al Al Al Al Al Al Al Al Al Al Al Al Al Al Al Al Al Al Cu Cu Cu Cu Cu Cu Cu Cu Cu Cu Cu Cu Cu Cu Cu Cu Cu Cu Cu Cu Cu Cu Cu Cu Cu Cu Cu Cu Cu Cu Cu Cu Cu Cu Cu Cu Cu Cu Cu Cu Cu Cu Mo", "lowest_form_A": [[4.8, 6.38, 0.0], [4.8, 3.39, 0.0], [2.4, 5.23, 0.0], [2.4, 8.3, 0.0], [4.8, 8.8, 1.51], [2.4, 2.55, 1.64], [2.4, 2.55, 25.06], [4.8, 8.8, 25.19], [9.6, 6.38, 0.0], [9.6, 3.39, 0.0], [7.2, 5.23, 0.0], [7.2, 8.3, 0.0], [9.6, 8.8, 1.51], [7.2, 2.55, 1.64], [7.2, 2.55, 25.06], [9.6, 8.8, 25.19], [1.2, 1.06, 0.0], [3.6, 1.06, 0.0], [5.97, 4.74, 1.99], [3.63, 4.74, 1.99], [3.63, 4.74, 24.72], [5.97, 4.74, 24.72], [6.0, 1.06, 0.0], [8.4, 1.06, 0.0], [10.77, 4.74, 1.99], [8.43, 4.74, 1.99], [8.43, 4.74, 24.72], [10.77, 4.74, 24.72], [4.8, 0.74, 2.24], [2.4, 6.96, 2.27], [4.81, 3.11, 3.54], [4.8, 6.33, 3.58], [2.4, 1.33, 4.11], [2.4, 4.5, 4.2], [2.4, 6.97, 5.35], [4.79, 0.61, 5.48], [4.87, 5.13, 5.94], [4.83, 8.33, 6.05], [2.38, 1.17, 7.33], [2.39, 4.66, 7.03], [2.39, 8.89, 7.92], [4.8, 2.48, 8.04], [4.74, 4.96, 9.22], [4.78, 8.12, 9.33], [2.38, 4.34, 11.58], [2.38, 6.29, 9.72], [4.52, 2.68, 10.92], [2.37, 8.64, 11.12], [4.67, 6.79, 11.78], [2.38, 0.68, 11.84], [2.38, 2.92, 13.9], [2.39, 6.19, 13.58], [4.59, 4.27, 13.24], [4.75, 1.21, 13.25], [2.38, 0.49, 14.94], [4.83, 6.93, 14.99], [2.41, 8.75, 15.59], [4.78, 2.5, 15.58], [2.38, 6.37, 16.88], [2.38, 3.15, 16.98], [4.78, 8.17, 17.43], [4.8, 4.98, 17.55], [4.79, 2.54, 18.72], [2.39, 8.87, 18.81], [2.39, 4.39, 19.35], [2.39, 1.17, 19.41], [4.8, 8.28, 20.64], [4.8, 5.07, 20.69], [4.8, 0.58, 21.23], [2.39, 6.92, 21.32], [2.4, 4.49, 22.48], [2.4, 1.3, 22.62], [4.8, 6.3, 23.08], [4.8, 3.11, 23.18], [2.4, 6.95, 24.43], [4.8, 0.72, 24.46], [9.6, 0.74, 2.24], [7.2, 6.95, 2.28], [9.58, 3.12, 3.53], [9.59, 6.33, 3.58], [7.2, 1.33, 4.11], [7.19, 4.48, 4.22], [7.19, 6.94, 5.39], [9.6, 0.6, 5.49], [9.51, 5.12, 5.93], [9.55, 8.31, 6.04], [7.2, 1.18, 7.36], [7.19, 4.35, 7.46], [7.18, 8.83, 7.92], [9.57, 2.5, 8.03], [9.62, 4.96, 9.21], [9.58, 8.08, 9.32], [7.18, 3.11, 9.87], [7.19, 6.3, 9.88], [9.85, 2.67, 10.92], [7.19, 8.69, 11.1], [9.7, 6.78, 11.77], [7.18, 0.69, 11.87], [7.18, 3.19, 13.32], [7.18, 6.09, 13.3], [9.77, 4.26, 13.24], [9.62, 1.19, 13.25], [7.19, 0.7, 14.83], [9.53, 6.91, 15.0], [7.15, 8.74, 15.58], [9.59, 2.5, 15.58], [7.19, 6.33, 16.83], [7.18, 3.18, 16.92], [9.59, 8.15, 17.44], [9.56, 4.97, 17.55], [9.59, 2.53, 18.72], [7.18, 8.87, 18.81], [7.19, 4.39, 19.33], [7.19, 1.18, 19.39], [9.59, 8.26, 20.65], [9.58, 5.06, 20.7], [9.6, 0.58, 21.23], [7.19, 6.92, 21.31], [7.2, 4.49, 22.48], [7.2, 1.3, 22.62], [9.6, 6.3, 23.08], [9.6, 3.12, 23.18], [7.2, 6.95, 24.43], [9.6, 0.72, 24.45], [5.99, 8.59, 3.79], [3.61, 8.59, 3.79], [1.18, 2.85, 5.76], [3.6, 2.85, 5.78], [3.62, 6.74, 7.57], [5.98, 6.61, 7.65], [3.56, 0.81, 9.59], [1.19, 0.83, 9.56], [5.99, 8.42, 13.32], [3.58, 8.46, 13.35], [1.19, 4.74, 15.38], [3.57, 4.75, 15.38], [1.18, 0.89, 17.16], [3.58, 0.9, 17.16], [5.99, 6.64, 19.07], [3.59, 6.64, 19.09], [3.6, 2.82, 20.96], [1.2, 2.82, 20.97], [3.6, 8.56, 22.91], [5.99, 8.56, 22.91], [10.79, 8.59, 3.8], [8.4, 8.59, 3.79], [5.99, 2.84, 5.8], [8.39, 2.83, 5.79], [8.38, 6.6, 7.64], [10.75, 6.72, 7.56], [8.38, 0.88, 9.62], [5.98, 0.87, 9.64], [8.38, 4.69, 11.4], [5.99, 4.7, 11.4], [10.78, 8.42, 13.35], [8.37, 8.38, 13.33], [6.0, 4.7, 15.24], [8.36, 4.69, 15.24], [5.99, 0.92, 17.12], [8.38, 0.92, 17.12], [10.78, 6.63, 19.09], [8.38, 6.63, 19.07], [8.39, 2.82, 20.96], [6.0, 2.82, 20.96], [8.4, 8.55, 22.91], [10.79, 8.56, 22.91], [2.38, 3.37, 9.21]], "top_of_the_easiest_route_A": [[4.8, 6.38, 0.0], [4.8, 3.39, 0.0], [2.4, 5.23, 0.0], [2.4, 8.3, 0.0], [4.8, 8.8, 1.51], [2.4, 2.55, 1.64], [2.4, 2.55, 25.06], [4.8, 8.8, 25.19], [9.6, 6.38, 0.0], [9.6, 3.39, 0.0], [7.2, 5.23, 0.0], [7.2, 8.3, 0.0], [9.6, 8.8, 1.51], [7.2, 2.55, 1.64], [7.2, 2.55, 25.06], [9.6, 8.8, 25.19], [1.2, 1.06, 0.0], [3.6, 1.06, 0.0], [5.97, 4.74, 1.99], [3.63, 4.74, 1.99], [3.63, 4.74, 24.72], [5.97, 4.74, 24.72], [6.0, 1.06, 0.0], [8.4, 1.06, 0.0], [10.77, 4.74, 1.99], [8.43, 4.74, 1.99], [8.43, 4.74, 24.72], [10.77, 4.74, 24.72], [4.8, 0.74, 2.25], [2.39, 6.95, 2.27], [4.79, 3.12, 3.53], [4.79, 6.3, 3.62], [2.38, 1.31, 4.08], [2.39, 4.49, 4.22], [2.36, 6.93, 5.37], [4.78, 0.59, 5.46], [4.75, 5.06, 6.01], [4.76, 8.28, 6.02], [2.34, 1.21, 7.32], [2.34, 4.39, 7.39], [2.31, 8.86, 7.86], [4.77, 2.5, 7.97], [4.69, 5.01, 9.04], [4.76, 8.22, 9.14], [2.29, 3.22, 9.83], [2.32, 6.23, 9.86], [4.7, 2.56, 10.91], [2.33, 8.69, 11.03], [4.58, 6.98, 11.52], [2.26, 0.66, 11.84], [1.84, 3.04, 13.51], [2.14, 6.17, 13.49], [4.02, 4.46, 12.76], [4.71, 1.1, 13.23], [2.31, 0.68, 14.84], [4.8, 6.74, 14.94], [2.2, 8.68, 15.57], [4.71, 2.6, 15.41], [2.34, 6.32, 16.82], [2.48, 3.22, 16.93], [4.82, 8.13, 17.44], [4.78, 5.01, 17.44], [4.81, 2.58, 18.7], [2.43, 8.9, 18.76], [2.41, 4.41, 19.31], [2.44, 1.18, 19.39], [4.81, 8.29, 20.63], [4.76, 5.1, 20.71], [4.82, 0.59, 21.21], [2.4, 6.94, 21.31], [2.41, 4.5, 22.48], [2.42, 1.31, 22.61], [4.8, 6.31, 23.09], [4.79, 3.12, 23.18], [2.41, 6.95, 24.43], [4.8, 0.73, 24.45], [9.6, 0.74, 2.24], [7.2, 6.95, 2.27], [9.59, 3.12, 3.53], [9.6, 6.3, 3.61], [7.18, 1.31, 4.08], [7.19, 4.49, 4.22], [7.17, 6.94, 5.36], [9.58, 0.6, 5.46], [9.56, 5.08, 6.01], [9.57, 8.29, 6.06], [7.18, 1.18, 7.29], [7.16, 4.4, 7.41], [7.16, 8.9, 7.89], [9.57, 2.59, 8.01], [9.52, 4.99, 9.25], [9.53, 8.14, 9.32], [7.14, 3.15, 9.85], [7.12, 6.42, 9.79], [9.5, 2.52, 11.22], [7.07, 8.8, 11.08], [9.55, 6.84, 11.74], [7.08, 0.77, 11.84], [7.36, 2.36, 15.01], [6.96, 6.05, 13.19], [8.88, 4.15, 13.67], [9.36, 1.08, 13.48], [7.13, -0.14, 15.07], [9.38, 6.82, 14.96], [7.29, 8.62, 15.66], [9.78, 2.57, 15.79], [7.22, 6.23, 16.88], [7.16, 3.35, 17.31], [9.63, 8.16, 17.41], [9.59, 4.99, 17.57], [9.63, 2.52, 18.75], [7.22, 8.88, 18.8], [7.21, 4.53, 19.58], [7.2, 1.2, 19.38], [9.62, 8.3, 20.65], [9.64, 5.09, 20.71], [9.61, 0.59, 21.22], [7.2, 6.95, 21.33], [7.21, 4.5, 22.5], [7.21, 1.31, 22.63], [9.61, 6.31, 23.09], [9.62, 3.12, 23.18], [7.2, 6.95, 24.43], [9.6, 0.73, 24.46], [5.99, 8.57, 3.78], [3.59, 8.56, 3.78], [1.18, 2.84, 5.75], [3.57, 2.82, 5.75], [3.53, 6.65, 7.6], [5.95, 6.66, 7.55], [3.51, 0.9, 9.57], [1.13, 0.93, 9.58], [1.25, 4.66, 11.6], [5.89, 8.3, 13.23], [3.46, 8.33, 13.27], [1.03, 4.75, 15.3], [3.48, 4.72, 15.19], [1.24, 0.88, 17.17], [3.63, 0.96, 17.08], [6.0, 6.66, 19.07], [3.6, 6.65, 19.05], [3.61, 2.84, 20.94], [1.22, 2.83, 20.96], [3.62, 8.57, 22.9], [6.0, 8.57, 22.9], [10.78, 8.57, 3.79], [8.4, 8.56, 3.79], [5.98, 2.83, 5.75], [8.37, 2.84, 5.77], [8.34, 6.66, 7.61], [10.73, 6.64, 7.64], [8.34, 0.95, 9.54], [5.94, 0.87, 9.5], [8.24, 4.74, 11.4], [5.78, 4.92, 11.16], [10.67, 8.44, 13.32], [8.28, 8.37, 13.32], [6.16, 4.66, 15.24], [6.01, 0.96, 17.03], [8.4, 0.95, 17.09], [10.81, 6.66, 19.08], [8.42, 6.67, 19.1], [8.42, 2.82, 20.98], [6.01, 2.83, 20.98], [8.41, 8.57, 22.91], [10.81, 8.57, 22.91], [6.31, 3.17, 12.91]]}, "notes_on_the_results": {"doubts": ["For Mo in place of Cu, with one Cu vacancy, at the boundary: its lowest form has an atom on another element's site, and might come apart. Such forms weren't sought systematically, so other cells may have one that was missed. In r²SCAN, at the relaxations' settings, it lies 0.80 eV under the lowest relaxed form with none, from which its barriers would be that much lower. The relaxed hops of its routes don't pass that form, so its barriers assume equilibrium between the forms, and leaving it may take more.", "For Mo in place of Cu, with one Cu vacancy, at the boundary: its route along [001] passes a form with an atom on another element's site, and such routes weren't sought systematically.", "For Mo in place of Cu, with one Cu vacancy, at the boundary: its route along [1-30] passes a form with an atom on another element's site, and such routes weren't sought systematically.", "For Mo in place of Cu, with one Cu vacancy, in the perfect crystal: its lowest form has an atom on another element's site, and might come apart. Such forms weren't sought systematically, so other cells may have one that was missed. In r²SCAN, at the relaxations' settings, it lies 0.31 eV under the lowest relaxed form with none, from which its barriers would be that much lower.", "For Mo in place of Cu, with one Cu vacancy, in the perfect crystal: its route in any direction passes a form with an atom on another element's site, and such routes weren't sought systematically."]}, "run_times": ["search for forms and paths on the learned potential PET-MAD, 2 runs (95 to 167 atoms): 38 to 7,778 s each on 16 vCPUs (AMD EPYC, Intel Xeon 6975P-C).", "r²SCAN relaxations of forms, paths and saddles in the DFT code, 34 runs (95 to 167 atoms): 14 to 192 s each on one H100.", "force constants on the learned potential PET-MAD, from which DFT's optimiser starts, 27 runs (95 to 167 atoms): 25 to 299 s each on 8 vCPUs (AMD EPYC, AMD EPYC 9755, Intel Xeon).", "search for forms and paths on the learned potential PET-MAD, 25 runs (95 to 167 atoms): 3 to 3,744 s each on 8 vCPUs (AMD EPYC, AMD EPYC 9755).", "r²SCAN single point, with a search for lower electronic states, in the DFT code, 17 runs (95 to 168 atoms): 21 to 42 s each on one H100.", "PBEsol stresses of the perfect crystal, for its lattice, in the DFT code (6 atoms): 51 s on 16 vCPUs (AMD EPYC).", "PBEsol single point, with a search for lower electronic states, in the DFT code, 8 runs (95 to 168 atoms): 16 to 25 s each on one H100.", "RPBE stresses of the perfect crystal, for its lattice, in the DFT code (6 atoms): 49 s on 16 vCPUs (AMD EPYC).", "RPBE single point, with a search for lower electronic states, in the DFT code, 8 runs (95 to 168 atoms): 17 to 37 s each on one H100.", "r²SCAN relaxations of forms, paths and saddles in the DFT code, 29 runs (95 atoms): 140 to 5,006 s each on 8 vCPUs (AMD EPYC 9755).", "r²SCAN single point, with a search for lower electronic states, in the DFT code (96 atoms): 247 s on 8 vCPUs (AMD EPYC).", "PBEsol single point, with a search for lower electronic states, in the DFT code (96 atoms): 120 s on 8 vCPUs (AMD EPYC).", "RPBE single point, with a search for lower electronic states, in the DFT code (96 atoms): 129 s on 8 vCPUs (AMD EPYC)."]}